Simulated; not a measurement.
{"formula": "Cs2LiCrO4", "space_group": "Cc", "property": "relaxed structure and formation energy", "method": {"name": "r²SCAN+U (U = 1 eV on Cr)", "program": "dft", "known_error": "On oxides and halides with a U in our tests, it missed measured formation enthalpies by 0.03 eV per atom and volumes by 1% on average. Its competing phases and elements may have used any of our builds. Put on one zero, their energies agreed within 0.13 meV per atom in nine of ten, but about one magnetic run in fifty ended in another state."}, "notes": ["A learned potential took the relaxation's first steps, and DFT finished it. No distortion of lower symmetry was looked for, except any that an order of spins or orbitals brings, so the crystal may be unstable against one.", "The hull is built from a list of measured and predicted phases of these elements, in the same method. Most of those were relaxed by a learned potential and then loosely by DFT, which in a few left the potential's cell as it was.", "The energies of the metals with a U, and of O₂, F₂ and Cl₂, each have a shift that is fitted to measured formation enthalpies.", "A label such as Cs1 counts that element's sites, in the structure's order.", "The formation energy is relative to bcc Cs, bcc Li, Cr's fitted energy and O₂'s fitted energy.", "r²SCAN+U can choose the wrong magnetic order, or give one to a crystal that really has none.", "With a U, an order of the d orbitals can distort a crystal far more than it really does."], "caution": "Some of these results are doubtful; see the notes after them.", "structure": {"cell": {"a": 6.016, "b": 12.147, "c": 8.194, "beta": 91.28}, "sites": [["Cs", "4a", 0, 0.0719, 0], ["Cs", "4a", 0.0087, 0.3933, 0.1385], ["Li", "4a", 0.0051, 0.2069, 0.4165], ["Cr", "4a", 0.0061, 0.2998, 0.6981], ["O", "4a", 0.0012, 0.3611, 0.51], ["O", "4a", 0.0099, 0.1624, 0.6494], ["O", "4a", 0.2418, 0.34, 0.7982], ["O", "4a", 0.2707, 0.1739, 0.3006]], "relaxed_in": "r²SCAN+U (U = 1 eV on Cr)", "before_relaxation": {"source": "a guess, made by putting other elements into another crystal's structure, and relaxing or resizing it with learned potentials", "space_group": "Cmc2_1", "cell": {"a": 6.024, "b": 12.292, "c": 8.22}, "sites": [["Cs", "4a", 0, 0.0728, 0], ["Cs", "4a", 0, 0.3925, 0.1342], ["Li", "4a", 0, 0.2074, 0.4137], ["Cr", "4a", 0, 0.2978, 0.6955], ["O", "4a", 0, 0.1623, 0.6446], ["O", "4a", 0, 0.361, 0.5101], ["O", "8b", 0.2343, 0.3297, 0.8003]]}}, "values": {"formation_energy_eV_per_atom": -2.075, "energy_above_hull_meV_per_atom": 0, "band_gap_eV": 0.72, "gap_is_direct": true, "least_direct_gap_eV": 0.72, "density_g_per_cm3": 4.31, "volume_Å3_per_atom": 18.71, "magnetic_order": "ferromagnetic", "kind_of_order_is_decided_in_this_method": false, "net_moment_μB_per_formula_unit": 1.0, "dimensions_of_bonding": 3, "is_polar": true, "nearest_neighbours_Å": {"Cr–O": 1.69, "Li–O": 1.92, "Cs–O": 3.07}, "neighbours": {"Cs1": "9 O (6 at 3.08 to 3.17 and 3 at 3.60 to 3.79 Å), 2 Li at 3.46 and 3.79 Å and 3 Cr (1 at 3.71 and 2 at 3.76 Å) [1 more O at 3.95 Å]", "Cs2": "10 O at 3.07 to 3.94 Å, 3 Li (1 at 3.21, 1 at 3.70 and 1 at 3.73 Å), 4 Cr at 3.76 to 3.87 Å and 2 Cs at 3.86 and 3.90 Å [2 more O at 4.42 to 4.45 Å]", "Li": "4 O (2 at 1.92, 1 at 1.98 and 1 at 2.02 Å) [LiO₄, with angles of 84 to 117°]", "Cr": "4 O (2 at 1.69, 1 at 1.71 and 1 at 1.72 Å) [CrO₄ tetrahedron, angles 102 to 114°]", "O1 and O2": "1 Cr at 1.71 to 1.72 Å, 1 Li at 1.98 to 2.02 Å and 4 Cs at 3.07 to 3.16 Å", "O3": "1 Cr at 1.69 Å, 1 Li at 1.92 Å and 5 Cs at 3.11 to 3.75 Å", "O4": "1 Cr at 1.69 Å, 1 Li at 1.92 Å and 6 Cs at 3.17 to 3.94 Å"}, "shortest_distances_of_other_pairs_Å": {"Li–Cr": 2.57}, "lowest_mixture_of_other_formulas": [{"formula": "Cs3CrO4", "space_group": "Pnma", "share_of_atoms": 0.4, "formation_energy_eV_per_atom": -1.981, "structure_is_by_analogy": true}, {"formula": "Cs2CrO4", "space_group": "Pnma", "share_of_atoms": 0.35, "formation_energy_eV_per_atom": -2.105, "structure_is_from": "the Materials Project"}, {"formula": "Li2O", "space_group": "Fm-3m", "share_of_atoms": 0.15, "formation_energy_eV_per_atom": -2.031, "structure_is_from": "the Materials Project"}, {"formula": "LiCrO2", "space_group": "R-3m", "share_of_atoms": 0.1, "formation_energy_eV_per_atom": -2.41, "structure_is_from": "the Materials Project"}], "energy_above_that_mixture_meV_per_atom": 0}, "notes_on_the_results": {"notes": ["The crystal's relaxation began in space group Cmc2_1 with 16 atoms in the primitive cell, and didn't keep that symmetry.", "Through its 4 O, Li shares an edge with 1 Cr, and corners with 2 Cr. Through its 4 O, Cr shares an edge with 1 Li, and corners with 2 Li. That count leaves out Cs.", "No other structure of this formula was found to lie lower.", "The magnetic order is undecided, since the lowest states are too close to rank with confidence.", "Occupations of the d shells' natural orbitals, out of 1 for each spin, with U = 1 eV on Cr: Cr, majority 0.97, 0.44, 0.43, 0.42, 0.38 and minority 0.38 × 2, 0.37, 0.34, 0.27.", "The electrons with a U may settle in several states, and this is the lowest that a search found in this cell. The orbitals with a U have less symmetry than the starting structure, and the atoms were free to follow.", "The band gap is direct, at the zone-boundary point k = (0.5, 0.5, −0.5). Both edges of the gap belong to the majority spin. The conduction bands are as low at the zone-boundary point k = (0.5, 0.5, 0), to within 0.01 eV. Here k is in the reciprocal axes of the conventional cell.", "In our tests on oxides of tetravalent or pentavalent Cr, so narrow a gap in r²SCAN with a U was typically a quarter of HSE06's. So it may be several times too narrow, though the only one that we could set against measurement was too wide."]}, "run_times": {"relaxation_and_ground_state": ["The learned potential PET-OMat, first guess at the structure, which DFT may not use (16 atoms): 13 s on 4 vCPUs (Intel Xeon).", "r²SCAN+U single point, 7 runs (16 atoms): from 23 s (3×3×3 k-mesh, spin-polarised, light settings) to 78 s (45 k-points, spin-polarised) on 4 vCPUs (Intel Xeon), summing to 4.9 min.", "r²SCAN+U single point, 14 runs (spin-polarised): from 8 s (16 atoms, 60 k-points, light settings) to 87 s (32 atoms, 72 k-points) on 16 vCPUs, summing to 6.9 min.", "r²SCAN+U search for the lowest filling of the orbitals, 3 runs (16 atoms, 12 k-points, spin-polarised, light settings): 36 s to 7.2 min each on 4 vCPUs (Intel Xeon), summing to 12 min.", "r²SCAN+U relaxation, 2 runs (16 atoms, spin-polarised): 18 s (60 k-points, 2 steps) and 84 s (72 k-points, 8 steps) on 16 vCPUs.", "r²SCAN+U single point with band energies, 2 runs (16 atoms, 144 k-points, spin-polarised): 23 s (bands at 60 k-points) and 31 s (bands at 149 k-points) on 16 vCPUs (AMD EPYC).", "Together these used 3.7 vCPU-hours."]}}